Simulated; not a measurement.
{"formula": "CrFeIr2", "space_group": "Pmmm", "property": "altermagnetism and spin splitting", "method": {"name": "r²SCAN", "program": "dft", "known_error": "Its classing of a given order agreed with a second analysis for all 137 antiferromagnets in our tests, so it is as sure as the calculated order and structure."}, "notes": ["In the calculated order, spins are opposed in all of the Cr–Fe pairs at 2.72 Å and in all of the Cr–Cr pairs at 2.72 Å. The real crystal's pattern can be another.", "The values leave out spin–orbit coupling.", "The remaining notes are on the crystal's structure and ground state.", "r²SCAN can give a metal moments that are too large, or that the real one lacks, and can choose the wrong order."], "values": {"is_altermagnet": false, "largest_spin_moment_within_a_sphere_μB": 3.11}, "structure": {"cell": {"a": 2.724, "b": 3.603, "c": 5.445}, "sites": [["Cr", "1a", 0, 0, 0], ["Fe", "1c", 0, 0, 0.5], ["Ir", "2t", 0.5, 0.5, 0.2536]], "relaxed_in": "r²SCAN", "starting_structure": "a calculated one from the Alexandria database"}, "ground_state": {"method": "r²SCAN", "program": "dft", "energy_above_hull_meV_per_atom": 0, "magnetic_order": "antiferromagnetic"}, "notes_on_the_results": {"notes": ["It isn't an altermagnet, since a translation takes one spin's atoms to the other's, which makes the two spins' bands the same at every k-point. None of the orders that were searched is one."]}}